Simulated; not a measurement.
{"formula": "Tl2MnZr2Se6", "space_group": "C2/m", "property": "orbital make-up of the electronic states", "method": {"name": "r²SCAN+rVV10, with Löwdin's projections of the states", "program": "our DFT code", "known_error": "In our tests on 61 crystals, our DFT code and VASP agreed within 0.05 eV on a centre and 1 point on a share nine times in ten, but another choice of orbitals often changes a share by 10 to 60% of itself, and typically moves a centre by 0.1 eV, or by 0.3 for an early metal's d and 0.7 for a metal's p."}, "notes": ["Our DFT code projects the states on free atoms' orbitals, made orthogonal by Löwdin's method, and our own script averages over energy, so counts and shares are approximate.", "A shell's centre is the mean energy of the middle 80% of its filled states, over all its element's atoms, and its marks are the means around their 10% and 90% points. Its count includes its share of the bonds, so a formally empty shell has one too.", "Energies are from the valence-band top, and states are counted down to −12 eV, or −17 for Tl 6s, Tl 6p, Zr 4d and Se 4p. A shell may have gaps between its marks, so its centre is a mean and needn't be a level. Weight in a distant band can pull a mark far out, and the centre too.", "The shares of the highest filled and the lowest empty state are means over any states that are degenerate with them. Those within 0.3 eV can differ, since a flatter band nearby can outweigh that state.", "The rest of the states lies in shells that aren't named, such as most elements' outer s, or in no orbital, as between the atoms. Most metals' empty p shells aren't projected on, so their neighbours' counts and shares take in part of that weight.", "These states are calculated without spin–orbit coupling, which would split Se 4p and Tl 6p.", "The remaining notes are on the crystal's structure and ground state.", "Without a U, the gap in r²SCAN+rVV10 of a compound with moments on an open d shell can be several times too narrow.", "r²SCAN+rVV10 can choose the wrong magnetic order, or give one to a crystal that really has none."], "structure": {"cell": {"a": 6.684, "b": 11.551, "c": 8.052, "beta": 105.96}, "sites": [["Tl", "4g", 0, 0.1663, 0], ["Mn", "2c", 0, 0, 0.5], ["Zr", "4h", 0, 0.3324, 0.5], ["Se", "4i", 0.2718, 0, 0.3027], ["Se", "8j", 0.235, 0.1669, 0.6984]], "relaxed_in": "r²SCAN+rVV10", "starting_structure": "a calculated one from the Alexandria database"}, "values": {"filled_shells": {"Tl 6s": {"electrons_per_atom": 1.9, "centre_eV": -4.86, "lower_mark_eV": -6.4, "upper_mark_eV": -1.4}, "Tl 6p": {"electrons_per_atom": 0.9, "centre_eV": null, "lower_mark_eV": null, "upper_mark_eV": -1.5}, "Mn 3d": {"electrons_per_atom": 5.3, "centre_eV": -2.98, "lower_mark_eV": -4.0, "upper_mark_eV": -1.1}, "Zr 4d": {"electrons_per_atom": 2.6, "centre_eV": null, "lower_mark_eV": null, "upper_mark_eV": -1.5}, "Se 4p": {"electrons_per_atom": 4.7, "centre_eV": -2.71, "lower_mark_eV": -4.6, "upper_mark_eV": -1.0}}, "shares_within_0.3_eV_of_the_valence_band_top_percent": {"Se 4p": 63, "Mn 3d": 18, "Zr 4d": 8, "Tl 6s": 5, "Tl 6p": 3, "the rest": 3}, "shares_within_0.3_eV_of_the_conduction_band_bottom_percent": {"Zr 4d": 68, "Se 4p": 13, "Mn 3d": 7, "Tl 6p": 5, "the rest": 8}, "shares_of_the_highest_filled_state_percent": {"Se 4p": 69, "Tl 6s": 16, "Mn 3d": 7, "Zr 4d": 5, "Tl 6p": 1, "the rest": 2}, "shares_of_the_lowest_empty_state_percent": {"Zr 4d": 69, "Tl 6p": 9, "Se 4p": 7, "Mn 3d": 4, "the rest": 10}}, "ground_state": {"method": "r²SCAN+rVV10", "program": "our DFT code", "energy_above_hull_meV_per_atom": 12, "magnetic_order": "antiferromagnetic"}, "notes_on_the_results": {"notes": ["Part of Tl 6p lies far down, among the s bands, which pull its lower mark down to −13.0 eV, and can pull its centre too, which comes out at −5.33 eV, so neither is given as a value.", "Part of Zr 4d lies far down, among the s bands, which pull its lower mark down to −9.4 eV, and can pull its centre too, which comes out at −3.31 eV, so neither is given as a value."]}, "run_times": {"this_property": ["Our DFT code, r²SCAN+rVV10 single point with density of states (22 atoms, 36 k-points, 378-point k-mesh for the density of states, spin-polarised): 7.9 min on 16 vCPUs (Intel Xeon)."]}}